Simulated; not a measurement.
{"formula": "PdSe2O5", "space_group": "C2/c", "property": "point defect", "of": {"defect": "Er on Pd's site"}, "method": {"name": "r²SCAN+rVV10 supercell at one k-point, searched from several starting structures in PBEsol, corrected for its size, and set against HSE06's band edges, with the 4f electrons of Er held in the core, as many as Er³⁺ has", "program": "VASP 6.6.1, with our DFT code for the band edges and the permittivity, and pydefect 0.10.1 for the correction", "known_error": "This sort of defect wasn't checked systematically, but donors' levels deeper than 0.1 eV were 0.4 eV from measured ones on average, and anion vacancies' 0.6 eV; any level at which the 4f shell of Er gains or loses an electron is missing, and so is any charge that needs one; formation energies were 0.5 eV off for Schottky and Frenkel pairs, nearly all in halides, and a like calculation of neutral oxygen vacancies was 0.8 eV off."}, "notes": ["Charges from +1 to −1 were calculated, in a supercell of 80 atoms whose images lie 10.4 Å apart. There, at one mean-value k-point, away from Γ, VASP relaxed seven defect structures with PBEsol, and then, with r²SCAN+rVV10, the best at each charge that the defect held. A relaxation stops, often at its first step in the second functional, once it is predicted to gain under 4 meV more in the first or 8 meV in the second, and that gain is counted. One that runs out of steps may have up to 50 meV left. The size correction (after Kumagai and Oba) uses a static permittivity of 5.7 to 8.3 by axis.", "Only the nearest neighbours are listed, so longer bonds may be left out. In such a compound of Pd, HSE06's gap may be too wide as well as too narrow, and the levels' depths err with it. The edges' error also passes into the formation energies of charged states, and of those with a shallow or localised carrier.", "The remaining notes are on the crystal's structure and ground state.", "In our tests on compounds of Rh, Ir, Pd, Pt or Au with oxygen or a halogen, the gap in r²SCAN+rVV10 was typically 30 to 50% narrower than HSE06's, which may itself be too wide."], "caution": "Some of these results are doubtful; see the notes after them.", "values": {"host_band_gap_eV": 2.85, "stable_charges": [1, 0], "further_charges_may_be_stable": true, "transition_levels": [{"charges": "+1/0", "above_valence_band_eV": 1.9, "below_conduction_band_eV": 0.96, "kind": "electron localised at the defect"}], "formation_energy_with_fermi_level_at_valence_band_top_eV": {"+1": 0.37, "0": 2.26}, "formation_energy_with_fermi_level_in_mid_gap_eV": 1.8, "growth_for_these_energies": {"chemical_potentials_from_elements_at_0_K_eV": {"Er": -9.98, "Pd": -0.38}, "in_equilibrium_with": ["solid SeO₂ from the Materials Project", "solid PdSe from the Materials Project", "solid Er₂(SeO₃)₃ from the Materials Project"]}, "unpaired_electrons_outside_4f_shells": {"+1": 0, "0": 1}, "capture_of_a_carrier": {"charge_before": 0, "captures": "hole", "zero_phonon_line_eV": 1.89, "relaxation_energy_eV": 0.6, "mean_phonon_energy_meV": 58, "huang_rhys_factor": 10.3, "classical_barrier_to_nonradiative_capture_eV": 0.71, "emission_peak_if_radiative_eV": 1.3, "emission_width_at_300_K_eV": 0.49}}, "structure": {"cell": {"a": 12.172, "b": 5.598, "c": 7.065, "beta": 107.59}, "sites": [["Pd", "4a", 0, 0, 0], ["Se", "8f", 0.1397, 0.4115, 0.3208], ["O", "4e", 0, 0.5509, 0.25], ["O", "8f", 0.1296, 0.2299, 0.1266], ["O", "8f", 0.1292, 0.2314, 0.5076]], "relaxed_in": "r²SCAN+rVV10", "starting_structure": "a measured one from the Crystallography Open Database"}, "ground_state": {"method": "r²SCAN+rVV10", "program": "our DFT code", "energy_above_hull_meV_per_atom": 0, "magnetic_order": "none"}, "notes_on_the_results": {"notes": ["Aligned by the mean electrostatic potential, HSE06's valence-band top lies 0.97 eV below r²SCAN+rVV10's, and its conduction-band bottom 0.70 eV above r²SCAN+rVV10's, whose gap is 1.19 eV with the supercell's settings. Unless it is said below, a deep level stays put while those edges move, so its depth changes by that edge's shift.", "At the level (+1/0) the electron is localised on a single Pd (one with 4 O neighbours). Its energy is taken from the orbital that it fills, in the distorted cell with that orbital empty, since r²SCAN would spread it out, and moves with the conduction-band bottom from r²SCAN to HSE06. It isn't known whether the defect can turn negative, since no starting structure put a second electron into the first one's distortion.", "At a charge of +1, it has 5 O at 2.13 to 2.32 Å, where Pd had 4 O at 2.02 Å, and lies 0.7 Å off the site. At a charge of 0 the defect has the localised electron. 56% of its orbital is on one Pd, with 26% in all on four O nearby. The Pd's 4 bonds to O, of 2.02 Å, lengthen by 0.13 Å.", "By these energies the crystal can't form from O₂ at 1000 K and 1 bar (−1.10 eV for O), so the growth that needs the least of that gas is taken, whether or not it is the best.", "At a charge of 0 the defect can capture a hole from the valence-band top, which frees 1.89 eV. The atoms then move, by 2.9 amu^½ Å in mass-weighted distance, and give 0.60 eV to phonons, so the emission peaks at 1.30 eV. Of that relaxation, 0.14 eV is the correction for the cell's size, mostly for the ions' polarisation beyond it. The motion and its forces are only those within the cell. By the forces that set off that motion, the phonons' mean energy is 58 meV, and so the Huang–Rhys factor is 10. That makes the band 0.44 eV wide at half its height in the cold, and 0.49 eV at 300 K. The two states' parabolas cross 0.71 eV up, which is the classical barrier to capture without light. Any error in HSE06's gap passes into these energies. Stiff modes rule the phonons' mean energy, so the Huang–Rhys factor is a lower bound. This isn't the light of a transition within Er's own d or f shells, which wasn't calculated. In our tests in GaN, this method's emission peaks were 0.15 to 0.9 eV too low.", "The 4f electrons of Er are held in the core, so any band edge, level or trapping that they would bring is left out. At a charge of −1 the extra electrons spread widely from each of the search's usual starting structures that settled in PBEsol, whose conduction band lies too low. So two distorted starting structures were relaxed again at a k-point where that band lies 0.14 eV higher. None gave a settled structure with those electrons localised in the gap. A DX centre isn't ruled out.", "By this method an electron also traps itself in the perfect crystal, by perhaps 0.21 eV, so no more than the rest of its depth binds it to the defect."]}, "run_times": {"this_property": ["Our DFT code, r²SCAN single point, 2 runs (16 atoms): 14 s (48 k-points) and 14 s (200 k-points) on 4 vCPUs.", "Our DFT code, r²SCAN single point with band energies (16 atoms, 48 k-points, bands at 88 k-points): 10 s on 16 vCPUs (AMD EPYC).", "Our DFT code, r²SCAN single point with band energies, 2 runs (16 atoms): 13 s (48 k-points, bands at 26 k-points) and 14 s (108 k-points, bands at 4 k-points) on 4 vCPUs.", "Our DFT code, HSE06 single point with band energies (16 atoms, 75 k-points, bands at 2 k-points): 1.8 min on 16 vCPUs (AMD EPYC).", "Our DFT code, r²SCAN DFPT Γ-point phonons, permittivity and Born charges with their ground state (16 atoms, 120 k-points, further k-points of its own for the field's response): 1.9 min on 16 vCPUs (AMD EPYC).", "pydefect, finite-size charge corrections, 12 runs: 2 to 4 s each on 4 vCPUs (AMD EPYC), summing to 37 s.", "Its runs, timed or not, include those on the perfect crystal, and any on an element, but not those behind its hull of competing phases."]}}